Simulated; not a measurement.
{"formula": "NaBePO4", "space_group": "P2_1/c", "property": "the electronic and static permittivities, Born charges and optical vibrations at Γ", "method": {"name": "the dielectric response, starting from the crystal as relaxed in PBEsol", "program": "our DFT code", "run_in": "PBEsol", "as_run": ["Our DFT code calculated the response to a field and the vibrations at Γ by perturbation theory in PBEsol, for the relaxed crystal."], "by_quantity": ["birefringence: PBEsol, of the electrons alone, at long wavelengths; in size", "refractive index: PBEsol, of the electrons alone, at long wavelengths"], "in_general": "Perturbation theory gives the electronic permittivity and, except in most magnets, the Born charges. Where it can't take the ground state's functional, another stands in. Harmonic vibrations give the ions' part. Against measurements, r²SCAN's electronic permittivity was typically 5% off (HSE06's 2%), at worst 31% high or 66% low, and the top frequency 3%. Across 120 crystals, r²SCAN's static permittivity was typically 4% off below 20, and 21% above. Our DFT code gives the electrons' response and force constants. A repeat uses VASP. Our own scripts take slopes where runs give only forces or Berry phases, impose symmetry and sum rules, find the modes, and apply Gonze and Lee's formulas."}, "notes": ["Our DFT code calculated the response to a field and the vibrations at Γ by perturbation theory in PBEsol, for the relaxed crystal."], "values": {"electronic_permittivity": 2.56, "static_permittivity": 6.9, "refractive_index": 1.599, "birefringence": 0.011, "lowest_optical_vibration_at_Γ_in_cm⁻¹": 66, "highest_vibration_at_Γ_without_the_longitudinal_shift_in_cm⁻¹": 1146, "highest_vibration_at_Γ_with_the_longitudinal_shift_in_cm⁻¹": 1159}, "structure": {"cell": {"a": 8.145, "b": 7.819, "c": 16.373, "beta": 119.76}, "sites": [["Na", "4e", 0.0031, 0.0018, 0.2495], ["Na", "4e", 0.2973, 0.0334, 0.0686], ["Na", "4e", 0.3566, 0.0299, 0.5883], ["Be", "4e", 0.0175, 0.1683, 0.4194], ["Be", "4e", 0.3195, 0.1679, 0.2407], ["Be", "4e", 0.342, 0.6676, 0.4093], ["P", "4e", 0.0255, 0.7097, 0.9187], ["P", "4e", 0.3174, 0.7144, 0.7373], ["P", "4e", 0.34, 0.2114, 0.9086], ["O", "4e", 0.0713, 0.248, 0.5223], ["O", "4e", 0.1029, 0.5253, 0.9361], ["O", "4e", 0.1191, 0.2313, 0.6869], ["O", "4e", 0.1264, 0.2235, 0.8759], ["O", "4e", 0.1933, 0.6661, 0.4482], ["O", "4e", 0.2091, 0.6637, 0.1528], ["O", "4e", 0.2482, 0.734, 0.8094], ["O", "4e", 0.2756, 0.5286, 0.7003], ["O", "4e", 0.3844, 0.0282, 0.8904], ["O", "4e", 0.3928, 0.1629, 0.3526], ["O", "4e", 0.4549, 0.246, 0.5151], ["O", "4e", 0.4682, 0.2492, 0.2126]], "relaxed_in": "PBEsol", "starting_structure": "a measured one from the Crystallography Open Database"}, "notes_on_the_results": {"notes": ["Electronic permittivity ε∞, with the ions held: 2.54 along b, and from 2.56 to 2.57 in the plane of a and c, with a mean of 2.56. Well below the gap and above the vibrations, the mean gives a refractive index of 1.599, and the birefringence is 0.011.", "Born charges in e, as means over directions, with their range over an element's sites: Na +1.12 to +1.15, Be +1.95 to +2.00, P +3.37 to +3.41, O −1.66 to −1.60.", "Static permittivity, with the ions free and the cell held: 6.88 along b, and from 6.73 to 7.00 in the plane of a and c, with a mean of 6.87. Of the 4.31 that the ions add to the mean, 0.36 comes from the vibration at 126 cm⁻¹ (kinetic energy 78% Na and 16% O). The lowest vibration that adds 0.1 or more is at 73 cm⁻¹ (76% O and 12% P), and adds 0.12. The polar vibrations' mean frequency, weighted by what each adds and taken over inverse squares, is 167 cm⁻¹.", "Optical vibrations at Γ, without the longitudinal shift, run from 66 to 1146 cm⁻¹, and number 249. The lowest one's kinetic energy is 68% O, 18% P and 10% Na, and the highest one's 60% O and 38% P. With the field that a long polar wave brings, the highest frequency in any direction is 1159 cm⁻¹."]}, "run_times": {"this_calculation": ["Our DFT code, PBEsol DFPT Γ-point phonons, permittivity and Born charges with their ground state (84 atoms, 12 k-points, further k-points of its own for the field's response): 10 min on 16 vCPUs (Intel Xeon)."]}}